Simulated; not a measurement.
{"formula": "Sn5(PO4)6", "space_group": "R-3", "property": "shifts of the vibrations at Γ with pressure", "method": {"name": "harmonic modes at Γ, from force constants by perturbation theory in r²SCAN, in cells with 2% less and more volume, with the shape and atoms relaxed", "program": "The DFT code, with our own scripts for the modes and their slopes", "known_error": "In our tests on 14 insulators without moments, half of 62 measured slopes, all under 10 cm⁻¹ per GPa, were met within 0.4, and nine in ten within 1.1."}, "notes": ["A Grüneisen parameter is −d ln ν/d ln V, and a slope is that times the frequency over the bulk modulus, both at zero pressure and 0 K.", "A line whose frequency is imaginary or zero is given no shift.", "Under 50 cm⁻¹ neither a Grüneisen parameter nor a slope counts as a value, since a small error in the forces can change them much.", "In our tests, two codes' Grüneisen parameters differed by up to 0.15 for lines above 170 cm⁻¹, and mostly by up to 0.4 for those from 90 to 150, and none under 90 was compared. For a line near 90 cm⁻¹ that pressure softens fast, they were −5.9 and −4.4.", "Polar modes are taken at their transverse frequencies.", "A negative frequency is an imaginary one.", "Wavevectors q are in the reciprocal axes of the conventional cell.", "The values leave out spin–orbit coupling.", "The remaining notes are on the crystal's structure and ground state.", "The gap in r²SCAN is typically 20 to 30% too narrow, by our tests."], "caution": "Some of these results are doubtful; see the notes after them.", "structure": {"cell": {"a": 8.372, "c": 23.196}, "sites": [["Sn", "3a", 0, 0, 0], ["Sn", "6c", 0, 0, 0.1482], ["Sn", "6c", 0, 0, 0.3499], ["P", "18f", 0.0015, 0.2896, 0.7487], ["O", "18f", 0.0082, 0.8012, 0.1935], ["O", "18f", 0.0318, 0.1978, 0.0884], ["O", "18f", 0.0825, 0.225, 0.3999], ["O", "18f", 0.0874, 0.2294, 0.7008]], "relaxed_in": "r²SCAN", "starting_structure": "a guess, made by putting other elements into another crystal's structure, and relaxing or resizing it with learned potentials"}, "values": {"highest_mode_slope_cm-1_per_GPa": 4.9, "highest_mode_gruneisen_parameter": 0.27, "least_gruneisen_parameter_of_modes_from_50_cm-1": -1.6, "modes": [{"frequency_cm-1": -38, "symmetry": "Au", "allowed_in": "infrared", "gruneisen_parameter": null, "slope_cm-1_per_GPa": null, "kinetic_energy_and_motion": "Sn 83%"}, {"frequency_cm-1": 48, "symmetry": "Eu", "allowed_in": "infrared", "gruneisen_parameter": null, "slope_cm-1_per_GPa": null, "kinetic_energy_and_motion": "Sn 90%"}, {"frequency_cm-1": 79, "symmetry": "Eg", "allowed_in": "Raman", "gruneisen_parameter": 0.7, "slope_cm-1_per_GPa": 0.9, "kinetic_energy_and_motion": "O 81%; turns PO₄ groups"}, {"frequency_cm-1": 108, "symmetry": "Eu", "allowed_in": "infrared", "gruneisen_parameter": -0.4, "slope_cm-1_per_GPa": -0.6, "kinetic_energy_and_motion": "O 72%, Sn 21%"}, {"frequency_cm-1": 110, "symmetry": "Ag", "allowed_in": "Raman", "gruneisen_parameter": -0.2, "slope_cm-1_per_GPa": -0.4, "kinetic_energy_and_motion": "Sn 53%, O 44%"}, {"frequency_cm-1": 118, "symmetry": "Au", "allowed_in": "infrared", "gruneisen_parameter": -1.6, "slope_cm-1_per_GPa": -2.9, "kinetic_energy_and_motion": "O 82%; turns PO₄ groups"}, {"frequency_cm-1": 123, "symmetry": "Eg", "allowed_in": "Raman", "gruneisen_parameter": -0.5, "slope_cm-1_per_GPa": -0.9, "kinetic_energy_and_motion": "O 48%, Sn 37%, P 15%"}, {"frequency_cm-1": 136, "symmetry": "Eg", "allowed_in": "Raman", "gruneisen_parameter": 0.1, "slope_cm-1_per_GPa": 0.2, "kinetic_energy_and_motion": "O 56%, Sn 32%"}, {"frequency_cm-1": 148, "symmetry": "Eu", "allowed_in": "infrared", "gruneisen_parameter": -0.1, "slope_cm-1_per_GPa": -0.2, "kinetic_energy_and_motion": "O 49%, Sn 37%"}, {"frequency_cm-1": 158, "symmetry": "Ag", "allowed_in": "Raman", "gruneisen_parameter": -0.1, "slope_cm-1_per_GPa": -0.2, "kinetic_energy_and_motion": "O 53%, Sn 32%, P 15%"}, {"frequency_cm-1": 165, "symmetry": "Au", "allowed_in": "infrared", "gruneisen_parameter": 0.5, "slope_cm-1_per_GPa": 1.2, "kinetic_energy_and_motion": "O 59%, P 23%, Sn 18%; shifts PO₄ groups"}, {"frequency_cm-1": 165, "symmetry": "Eg", "allowed_in": "Raman", "gruneisen_parameter": 0.1, "slope_cm-1_per_GPa": 0.2, "kinetic_energy_and_motion": "Sn 48%, O 42%"}, {"frequency_cm-1": 177, "symmetry": "Ag", "allowed_in": "Raman", "gruneisen_parameter": 0.61, "slope_cm-1_per_GPa": 1.6, "kinetic_energy_and_motion": "O 43%, Sn 37%, P 20%"}, {"frequency_cm-1": 182, "symmetry": "Eu", "allowed_in": "infrared", "gruneisen_parameter": -0.58, "slope_cm-1_per_GPa": -1.6, "kinetic_energy_and_motion": "O 82%; turns PO₄ groups"}, {"frequency_cm-1": 194, "symmetry": "Ag", "allowed_in": "Raman", "gruneisen_parameter": 2.22, "slope_cm-1_per_GPa": 6.5, "kinetic_energy_and_motion": "O 77%, Sn 16%"}, {"frequency_cm-1": 207, "symmetry": "Au", "allowed_in": "infrared", "gruneisen_parameter": 0.44, "slope_cm-1_per_GPa": 1.4, "kinetic_energy_and_motion": "O 78%, Sn 20%; turns PO₄ groups"}, {"frequency_cm-1": 214, "symmetry": "Eg", "allowed_in": "Raman", "gruneisen_parameter": 1.22, "slope_cm-1_per_GPa": 4.0, "kinetic_energy_and_motion": "O 82%, P 16%; shifts PO₄ groups"}, {"frequency_cm-1": 217, "symmetry": "Au", "allowed_in": "infrared", "gruneisen_parameter": 1.45, "slope_cm-1_per_GPa": 4.7, "kinetic_energy_and_motion": "O 81%, Sn 17%; turns PO₄ groups"}, {"frequency_cm-1": 221, "symmetry": "Eu", "allowed_in": "infrared", "gruneisen_parameter": 0.29, "slope_cm-1_per_GPa": 1.0, "kinetic_energy_and_motion": "O 62%, Sn 31%"}, {"frequency_cm-1": 229, "symmetry": "Ag", "allowed_in": "Raman", "gruneisen_parameter": 2.27, "slope_cm-1_per_GPa": 7.9, "kinetic_energy_and_motion": "O 89%; turns PO₄ groups"}, {"frequency_cm-1": 244, "symmetry": "Ag", "allowed_in": "Raman", "gruneisen_parameter": 1.47, "slope_cm-1_per_GPa": 5.4, "kinetic_energy_and_motion": "O 70%, Sn 20%"}, {"frequency_cm-1": 253, "symmetry": "Eu", "allowed_in": "infrared", "gruneisen_parameter": 1.59, "slope_cm-1_per_GPa": 6.1, "kinetic_energy_and_motion": "O 82%; turns PO₄ groups"}, {"frequency_cm-1": 268, "symmetry": "Au", "allowed_in": "infrared", "gruneisen_parameter": 1.57, "slope_cm-1_per_GPa": 6.3, "kinetic_energy_and_motion": "Sn 50%, O 49%"}, {"frequency_cm-1": 285, "symmetry": "Eg", "allowed_in": "Raman", "gruneisen_parameter": 1.61, "slope_cm-1_per_GPa": 6.9, "kinetic_energy_and_motion": "O 79%, Sn 17%; turns PO₄ groups"}, {"frequency_cm-1": 294, "symmetry": "Au", "allowed_in": "infrared", "gruneisen_parameter": 0.79, "slope_cm-1_per_GPa": 3.5, "kinetic_energy_and_motion": "O 77%, P 19%; shifts PO₄ groups"}, {"frequency_cm-1": 297, "symmetry": "Eu", "allowed_in": "infrared", "gruneisen_parameter": 0.76, "slope_cm-1_per_GPa": 3.4, "kinetic_energy_and_motion": "O 77%, P 16%"}, {"frequency_cm-1": 299, "symmetry": "Eg", "allowed_in": "Raman", "gruneisen_parameter": 0.69, "slope_cm-1_per_GPa": 3.1, "kinetic_energy_and_motion": "O 69%, Sn 17%"}, {"frequency_cm-1": 320, "symmetry": "Ag", "allowed_in": "Raman", "gruneisen_parameter": 0.85, "slope_cm-1_per_GPa": 4.1, "kinetic_energy_and_motion": "O 69%, Sn 22%"}, {"frequency_cm-1": 341, "symmetry": "Eu", "allowed_in": "infrared", "gruneisen_parameter": 0.52, "slope_cm-1_per_GPa": 2.7, "kinetic_energy_and_motion": "O 64%, Sn 26%"}, {"frequency_cm-1": 353, "symmetry": "Au", "allowed_in": "infrared", "gruneisen_parameter": 0.38, "slope_cm-1_per_GPa": 2.0, "kinetic_energy_and_motion": "O 68%, Sn 24%"}, {"frequency_cm-1": 363, "symmetry": "Eg", "allowed_in": "Raman", "gruneisen_parameter": 0.44, "slope_cm-1_per_GPa": 2.4, "kinetic_energy_and_motion": "O 73%, Sn 16%"}, {"frequency_cm-1": 375, "symmetry": "Ag", "allowed_in": "Raman", "gruneisen_parameter": 0.61, "slope_cm-1_per_GPa": 3.5, "kinetic_energy_and_motion": "O 81%, P 18%; shifts PO₄ groups"}, {"frequency_cm-1": 387, "symmetry": "Eu", "allowed_in": "infrared", "gruneisen_parameter": 0.51, "slope_cm-1_per_GPa": 3.0, "kinetic_energy_and_motion": "O 96%; bends PO₄ groups"}, {"frequency_cm-1": 408, "symmetry": "Eg", "allowed_in": "Raman", "gruneisen_parameter": 0.37, "slope_cm-1_per_GPa": 2.3, "kinetic_energy_and_motion": "O 93%; bends PO₄ groups"}, {"frequency_cm-1": 418, "symmetry": "Au", "allowed_in": "infrared", "gruneisen_parameter": 0.62, "slope_cm-1_per_GPa": 3.9, "kinetic_energy_and_motion": "O 90%; bends PO₄ groups"}, {"frequency_cm-1": 425, "symmetry": "Ag", "allowed_in": "Raman", "gruneisen_parameter": 0.35, "slope_cm-1_per_GPa": 2.2, "kinetic_energy_and_motion": "O 91%; bends PO₄ groups"}, {"frequency_cm-1": 432, "symmetry": "Eu", "allowed_in": "infrared", "gruneisen_parameter": 0.83, "slope_cm-1_per_GPa": 5.4, "kinetic_energy_and_motion": "O 96%; bends PO₄ groups"}, {"frequency_cm-1": 446, "symmetry": "Ag", "allowed_in": "Raman", "gruneisen_parameter": 0.9, "slope_cm-1_per_GPa": 6.1, "kinetic_energy_and_motion": "O 97%; bends PO₄ groups"}, {"frequency_cm-1": 451, "symmetry": "Eg", "allowed_in": "Raman", "gruneisen_parameter": 0.79, "slope_cm-1_per_GPa": 5.4, "kinetic_energy_and_motion": "O 95%; bends PO₄ groups"}, {"frequency_cm-1": 453, "symmetry": "Au", "allowed_in": "infrared", "gruneisen_parameter": 0.88, "slope_cm-1_per_GPa": 6.0, "kinetic_energy_and_motion": "O 93%; bends PO₄ groups"}, {"frequency_cm-1": 539, "symmetry": "Eg", "allowed_in": "Raman", "gruneisen_parameter": 0.42, "slope_cm-1_per_GPa": 3.4, "kinetic_energy_and_motion": "O 65%, P 33%; bends PO₄ groups"}, {"frequency_cm-1": 540, "symmetry": "Eu", "allowed_in": "infrared", "gruneisen_parameter": 0.38, "slope_cm-1_per_GPa": 3.1, "kinetic_energy_and_motion": "O 65%, P 33%; bends PO₄ groups"}, {"frequency_cm-1": 560, "symmetry": "Ag", "allowed_in": "Raman", "gruneisen_parameter": 0.32, "slope_cm-1_per_GPa": 2.7, "kinetic_energy_and_motion": "O 66%, P 33%; bends PO₄ groups"}, {"frequency_cm-1": 560, "symmetry": "Au", "allowed_in": "infrared", "gruneisen_parameter": 0.38, "slope_cm-1_per_GPa": 3.2, "kinetic_energy_and_motion": "O 64%, P 33%; bends PO₄ groups"}, {"frequency_cm-1": 571, "symmetry": "Au", "allowed_in": "infrared", "gruneisen_parameter": 0.54, "slope_cm-1_per_GPa": 4.7, "kinetic_energy_and_motion": "O 58%, P 40%; bends PO₄ groups"}, {"frequency_cm-1": 576, "symmetry": "Eu", "allowed_in": "infrared", "gruneisen_parameter": 0.57, "slope_cm-1_per_GPa": 5.0, "kinetic_energy_and_motion": "O 61%, P 36%; bends PO₄ groups"}, {"frequency_cm-1": 586, "symmetry": "Ag", "allowed_in": "Raman", "gruneisen_parameter": 0.57, "slope_cm-1_per_GPa": 5.0, "kinetic_energy_and_motion": "O 61%, P 33%; bends PO₄ groups"}, {"frequency_cm-1": 593, "symmetry": "Eg", "allowed_in": "Raman", "gruneisen_parameter": 0.55, "slope_cm-1_per_GPa": 4.9, "kinetic_energy_and_motion": "O 66%, P 29%; bends PO₄ groups"}, {"frequency_cm-1": 612, "symmetry": "Au", "allowed_in": "infrared", "gruneisen_parameter": 0.34, "slope_cm-1_per_GPa": 3.1, "kinetic_energy_and_motion": "O 62%, P 38%; bends PO₄ groups"}, {"frequency_cm-1": 629, "symmetry": "Eg", "allowed_in": "Raman", "gruneisen_parameter": 0.32, "slope_cm-1_per_GPa": 3.0, "kinetic_energy_and_motion": "O 65%, P 32%; bends PO₄ groups"}, {"frequency_cm-1": 637, "symmetry": "Eu", "allowed_in": "infrared", "gruneisen_parameter": 0.31, "slope_cm-1_per_GPa": 3.0, "kinetic_energy_and_motion": "O 64%, P 31%; bends PO₄ groups"}, {"frequency_cm-1": 660, "symmetry": "Ag", "allowed_in": "Raman", "gruneisen_parameter": 0.34, "slope_cm-1_per_GPa": 3.4, "kinetic_energy_and_motion": "O 68%, P 26%; bends PO₄ groups"}, {"frequency_cm-1": 955, "symmetry": "Eu", "allowed_in": "infrared", "gruneisen_parameter": 0.4, "slope_cm-1_per_GPa": 5.8, "kinetic_energy_and_motion": "O 65%, P 35%; stretches P–O antisymmetrically"}, {"frequency_cm-1": 960, "symmetry": "Eg", "allowed_in": "Raman", "gruneisen_parameter": 0.42, "slope_cm-1_per_GPa": 6.1, "kinetic_energy_and_motion": "O 65%, P 35%; stretches P–O antisymmetrically"}, {"frequency_cm-1": 1019, "symmetry": "Eu", "allowed_in": "infrared", "gruneisen_parameter": 0.06, "slope_cm-1_per_GPa": 1.0, "kinetic_energy_and_motion": "O 83%, P 17%; stretches P–O"}, {"frequency_cm-1": 1021, "symmetry": "Eg", "allowed_in": "Raman", "gruneisen_parameter": 0.09, "slope_cm-1_per_GPa": 1.4, "kinetic_energy_and_motion": "O 80%, P 20%; stretches P–O"}, {"frequency_cm-1": 1024, "symmetry": "Au", "allowed_in": "infrared", "gruneisen_parameter": 0.27, "slope_cm-1_per_GPa": 4.2, "kinetic_energy_and_motion": "O 77%, P 23%; stretches P–O"}, {"frequency_cm-1": 1029, "symmetry": "Ag", "allowed_in": "Raman", "gruneisen_parameter": 0.18, "slope_cm-1_per_GPa": 2.9, "kinetic_energy_and_motion": "O 82%, P 18%; stretches P–O"}, {"frequency_cm-1": 1042, "symmetry": "Au", "allowed_in": "infrared", "gruneisen_parameter": 0.06, "slope_cm-1_per_GPa": 0.9, "kinetic_energy_and_motion": "O 82%, P 18%; stretches P–O"}, {"frequency_cm-1": 1044, "symmetry": "Ag", "allowed_in": "Raman", "gruneisen_parameter": 0.13, "slope_cm-1_per_GPa": 2.1, "kinetic_energy_and_motion": "O 68%, P 32%; stretches P–O antisymmetrically"}, {"frequency_cm-1": 1081, "symmetry": "Eg", "allowed_in": "Raman", "gruneisen_parameter": 0.33, "slope_cm-1_per_GPa": 5.5, "kinetic_energy_and_motion": "O 80%, P 19%; stretches P–O"}, {"frequency_cm-1": 1084, "symmetry": "Eu", "allowed_in": "infrared", "gruneisen_parameter": 0.4, "slope_cm-1_per_GPa": 6.6, "kinetic_energy_and_motion": "O 69%, P 31%; stretches P–O antisymmetrically"}, {"frequency_cm-1": 1098, "symmetry": "Eg", "allowed_in": "Raman", "gruneisen_parameter": 0.38, "slope_cm-1_per_GPa": 6.3, "kinetic_energy_and_motion": "O 61%, P 39%; stretches P–O antisymmetrically"}, {"frequency_cm-1": 1100, "symmetry": "Eu", "allowed_in": "infrared", "gruneisen_parameter": 0.27, "slope_cm-1_per_GPa": 4.5, "kinetic_energy_and_motion": "O 71%, P 29%; stretches P–O antisymmetrically"}, {"frequency_cm-1": 1114, "symmetry": "Ag", "allowed_in": "Raman", "gruneisen_parameter": 0.3, "slope_cm-1_per_GPa": 5.0, "kinetic_energy_and_motion": "O 76%, P 24%; stretches P–O antisymmetrically"}, {"frequency_cm-1": 1178, "symmetry": "Au", "allowed_in": "infrared", "gruneisen_parameter": 0.32, "slope_cm-1_per_GPa": 5.7, "kinetic_energy_and_motion": "O 70%, P 30%; stretches P–O antisymmetrically"}, {"frequency_cm-1": 1207, "symmetry": "Au", "allowed_in": "infrared", "gruneisen_parameter": 0.1, "slope_cm-1_per_GPa": 1.8, "kinetic_energy_and_motion": "O 66%, P 34%; stretches P–O antisymmetrically"}, {"frequency_cm-1": 1214, "symmetry": "Ag", "allowed_in": "Raman", "gruneisen_parameter": 0.27, "slope_cm-1_per_GPa": 4.9, "kinetic_energy_and_motion": "O 64%, P 36%; stretches P–O antisymmetrically"}], "bulk_modulus_GPa": 66, "percent_change_of_axes_for_1_percent_of_volume": {"a": 0.47, "c": 0.06}}, "ground_state": {"method": "r²SCAN", "program": "dft", "energy_above_hull_meV_per_atom": 0, "magnetic_order": "none"}, "notes_on_the_results": {"notes": ["The lowest frequency is too near zero to tell whether the crystal would distort, since for such a vibration a real one under 60 cm⁻¹ can't be told from an imaginary one.", "Its harmonic spectrum, by frozen waves, has a mode of 42i cm⁻¹ at q = (1/2, 0, 1/2), so the crystal may distort at 0 K, and all of this is for the undistorted structure."]}, "run_times": {"this_property": ["r²SCAN relaxation in a fixed cell, 5 runs (35 atoms, 98 k-points): from 14 s (1 step) to 36 s (6 steps) on 16 vCPUs (AMD EPYC), summing to 2.0 min.", "r²SCAN DFPT Γ-point phonons with their ground state, 3 runs (35 atoms, 25 k-points): 86 s to 3.2 min each on 16 vCPUs (Intel Xeon), summing to 6.2 min.", "Together these used 2.2 vCPU-hours."]}}